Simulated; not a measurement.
{"formula": "Y8As3Te4Se", "space_group": "R-3m", "property": "plasma frequency and Fermi velocity", "method": {"name": "r²SCAN+rVV10", "program": "The DFT code and BoltzTraP2 26.3.1", "known_error": "In our tests on 28 metals, its plasma frequencies missed the measured ones by 13% in the median and were mostly too high, most of all in the magnets Fe and FeSn, at 1.7 and 2.6 times the measured."}, "notes": ["BoltzTraP2 interpolated the bands from 8672 irreducible k-points. The sums over the Fermi surface are at 300 K, without spin–orbit coupling. The plasma frequency is Drude's, unscreened. All electrons are taken to have one mean free path λ, which isn't calculated. Correlations that make electrons heavier are left out."], "structure": {"cell": {"a": 8.35, "c": 21.135}, "sites": [["Y", "6c", 0, 0, 0.2388], ["Y", "18h", 0.1639, 0.8361, 0.0943], ["As", "9d", 0.5, 0, 0.5], ["Te", "3a", 0, 0, 0], ["Te", "9e", 0.5, 0, 0], ["Se", "3b", 0, 0, 0.5]], "relaxed_in": "r²SCAN+rVV10", "starting_structure": "a calculated one from the Alexandria database"}, "values": {"plasma_frequency_eV": 3.31, "rms_fermi_velocity_1e5_m_per_s": 5.56, "resistivity_times_mean_free_path_1e-16_ohm_m2": 26.8, "lowest_plasma_frequency_eV": 2.52, "highest_plasma_frequency_eV": 3.65, "resistivity_times_mean_free_path_along_best_axis_1e-16_ohm_m2": 22.6, "resistivity_times_mean_free_path_along_worst_axis_1e-16_ohm_m2": 42.8}, "ground_state": {"method": "r²SCAN+rVV10", "program": "dft", "energy_above_hull_meV_per_atom": 13, "magnetic_order": "none"}, "notes_on_the_results": {"notes": ["The plasma frequency is 3.65 eV in the ab plane and 2.52 along c, with a root mean square of 3.31. On their own k-mesh, these sums have 0.36 states per eV and atom at the Fermi level.", "The resistivity times λ is 22.6 × 10⁻¹⁶ Ω m² in the ab plane and 42.8 along c, with a harmonic mean of 26.8."]}, "run_times": {"this_property": ["r²SCAN+rVV10 single point with band energies, 21 runs (16 atoms, 5×5×5 k-mesh): from 7 s (bands at 32 k-points) to 2.6 min (bands at 1,239 k-points) on 16 vCPUs, summing to 26 min.", "BoltzTraP2, band interpolation and Boltzmann transport, 6 runs (16 atoms, 6 bands): from 3 s (32 irreducible k-points) to 63 s (3,009 irreducible k-points) on 4 vCPUs (AMD EPYC), summing to 85 s.", "BoltzTraP2, band interpolation and Boltzmann transport (16 atoms, 6 bands, 8,672 irreducible k-points): 5.2 min on 32 vCPUs (AMD EPYC).", "Together these used 9.8 vCPU-hours."]}}